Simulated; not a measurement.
{"formula": "Li6Sr3Nb2O11", "space_group": "Pmma", "property": "effective masses", "method": {"name": "r²SCAN without spin–orbit coupling or phonons, as the bare bands' conductivity masses, averaged over each edge's carriers at 300 K", "program": "The DFT code and BoltzTraP2 26.3.1", "known_error": "We have no test on bands as narrow as its holes', whose masses depend strongly on the functional, and whose real carriers often hop as small polarons, while in our tests the electrons' masses of 12 semiconductors were 8% off HSE06's."}, "notes": ["A carrier's mass is the harmonic mean over directions.", "The distance to the next band is the least at one k-point, among the states within 0.1 eV of the edge.", "A density-of-states mass gives the effective density of states at 300 K, and can lie under the conductivity mass where a band isn't parabolic.", "Values are capped at 50 mₑ. A heavier mass is only rough, and the interpolation's noise can make it far too light.", "Coordinates of k are in the reciprocal axes of the conventional cell.", "The remaining notes are on the crystal's structure and ground state.", "In a wide-gap oxide of Ti, V, Nb, Ta, Mo or W, the gap in r²SCAN is typically 0 to 15% below the measured edge of absorption, by our tests."], "structure": {"cell": {"a": 10.56, "b": 8.325, "c": 5.815}, "sites": [["Li", "4g", 0, 0.3557, 0], ["Li", "4k", 0.25, 0.1459, 0.1498], ["Li", "4k", 0.25, 0.3153, 0.7808], ["Sr", "2e", 0.25, 0, 0.6176], ["Sr", "4h", 0, 0.2635, 0.5], ["Nb", "2a", 0, 0, 0], ["Nb", "2f", 0.25, 0.5, 0.2615], ["O", "2f", 0.25, 0.5, 0.9427], ["O", "4i", 0.1069, 0, 0.2815], ["O", "4j", 0.0604, 0.5, 0.2509], ["O", "4k", 0.25, 0.3012, 0.43], ["O", "8l", 0.1108, 0.1743, 0.8684]], "relaxed_in": "r²SCAN", "starting_structure": "a measured one from the Crystallography Open Database"}, "values": {"electron_mass_mₑ": 2.8, "electron_masses_by_direction_mₑ": {"along a": 1.9, "along b": 2.6, "along c": 5.8}, "electron_density_of_states_mass_mₑ": 2.5, "effective_density_of_conduction_states_at_300_K_per_cm3": 1e+20, "conduction_bottom_at": "zone-boundary point k = (0, 0, 0.5)", "distance_to_the_next_conduction_band_eV": 0.04, "hole_mass_mₑ": 3.1, "hole_masses_by_direction_mₑ": {"along a": 1.3, "along c": 4.7, "along b": "over 50"}, "hole_density_of_states_mass_mₑ": 4.0, "effective_density_of_valence_states_at_300_K_per_cm3": 2e+20, "valence_top_at": "Γ", "distance_to_the_next_valence_band_eV": 0.11}, "ground_state": {"method": "r²SCAN", "program": "dft", "energy_above_hull_meV_per_atom": 0, "magnetic_order": "none"}, "notes_on_the_results": {"notes": ["Holes, whose edge lies at Γ: 1.33 mₑ along a, 4.65 along c and 74 along b, with a harmonic mean of 3.05. Their density-of-states mass, with all bands and valleys, is 3.98 mₑ. At the edge's own wavevector, the next band lies 0.21 eV lower. Among the states within 0.1 eV of the edge, that vertical distance falls to about 0.11 eV."]}, "run_times": {"this_property": ["r²SCAN single point with band energies, 6 runs (44 atoms, 24 k-points): from 13 s (bands at 28 k-points) to 67 s (bands at 320 k-points) on 16 vCPUs (AMD EPYC), summing to 4.3 min.", "BoltzTraP2, band interpolation and Boltzmann transport (44 atoms, 15 bands, 417 irreducible k-points): 14 s on 4 vCPUs (AMD EPYC).", "Together these used 69 vCPU-minutes."]}}